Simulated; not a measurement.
{"formula": "Ca2MgPt2", "space_group": "C2/c", "property": "orbital make-up of the electronic states", "method": {"name": "r²SCAN, with Löwdin's projections of the states", "program": "our DFT code", "known_error": "In our tests on 61 crystals, our DFT code and VASP agreed within 0.05 eV on a centre and 1 point on a share nine times in ten, but another choice of orbitals often changes a share by 10 to 60% of itself, and typically moves a centre by 0.1 eV, or by 0.3 for an early metal's d and 0.7 for a metal's p."}, "notes": ["Our DFT code projects the states on free atoms' orbitals, made orthogonal by Löwdin's method, and our own script averages over energy, so counts and shares are approximate.", "A shell's centre is the mean energy of the middle 80% of its filled states, over all its element's atoms, and its marks are the means around their 10% and 90% points. Its count includes its share of the bonds, so a formally empty shell has one too.", "Energies are from the Fermi level, and states are counted down to −12 eV. A shell may have gaps between its marks, so its centre is a mean and needn't be a level. Weight in a distant band can pull a mark far out, and the centre too.", "Densities of states are of both spins, and are converged to about 5%, except beside narrow peaks and in dips. Those at the Fermi level are averaged over about 0.1 eV, so beside a steep edge they take in its tail.", "The empty d shell of Ca is projected on for the shares, and not for the counts.", "The d shell of Ca is wide enough to take in part of the neighbours' states, so its weight at the Fermi level can be too high.", "These states are calculated without spin–orbit coupling, which would split Pt 5d."], "caution": "Some of these results are doubtful; see the notes after them.", "values": {"filled_shells": {"Pt 5d": {"electrons_per_atom": 9.4, "centre_eV": -3.13, "lower_mark_eV": -4.2, "upper_mark_eV": -1.9}}, "states_at_the_fermi_level_per_eV_per_atom": 0.36, "mean_states_per_eV_per_atom_in_ranges_from_the_fermi_level": {"−1.5 to 0 eV": 0.35, "−0.3 to 0 eV": 0.38, "0 to 0.3 eV": 0.31, "0 to 1.5 eV": 0.49}, "shares_at_the_fermi_level_percent": {"Ca 3d": 29, "Pt 5d": 14, "the rest": 57}, "states_at_the_fermi_level_per_eV_per_atom_of_its_element": {"Ca 3d": 0.26, "Pt 5d": 0.13}}, "structure": {"cell": {"a": 10.109, "b": 5.674, "c": 8.009, "beta": 104.04}, "sites": [["Ca", "8f", 0.1491, 0.1425, 0.1474], ["Mg", "4e", 0, 0.6181, 0.25], ["Pt", "8f", 0.1353, 0.3586, 0.5068]], "relaxed_in": "r²SCAN", "starting_structure": "a calculated one from the Alexandria database"}, "ground_state": {"method": "r²SCAN", "program": "our DFT code", "energy_above_hull_meV_per_atom": 9, "magnetic_order": "none"}, "notes_on_the_results": {"notes": ["Within 1.5 eV of the Fermi level the density of states, per eV and atom and averaged over about 0.1 eV, is highest (0.67) at the upper end of that range. Within 1.5 eV of the Fermi level it is lowest (0.29) at −1.30 eV.", "The rest of the states lies in shells that aren't named, such as most elements' outer s, or in no orbital, as between the atoms. At the Fermi level it is so large that the named shells are a poor description. Most metals' empty p shells aren't projected on, so their neighbours' counts and shares take in part of that weight.", "The remaining notes are on the crystal's structure and ground state.", "The crystal lies 9 meV per atom above another structure of this formula, one from the Materials Project in space group Immm."]}, "run_times": {"this_property": ["Our DFT code, r²SCAN single point with density of states, 2 runs (10 atoms, 245 k-points, 1,764-point k-mesh for the density of states): 42 to 51 s each on 16 vCPUs (AMD EPYC).", "Of these, the runs added for the analysis of the shells (methods run: r²SCAN) used 11 vCPU-minutes.", "Of these, the runs added for the analysis of the Fermi level (methods run: r²SCAN) used 14 vCPU-minutes.", "A calculation may also rest on runs that weren't added for it."]}}